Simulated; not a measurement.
{"formula": "Sr2Rh3IrSn4", "space_group": "P-4m2", "property": "plasma frequency and Fermi velocity", "method": {"name": "r²SCAN", "program": "The DFT code and BoltzTraP2 26.3.1", "known_error": "In our tests on 28 metals, its plasma frequencies missed the measured ones by 13% in the median and were mostly too high, most of all in the magnets Fe and FeSn, at 1.7 and 2.6 times the measured."}, "notes": ["BoltzTraP2 interpolated the bands from 234 irreducible k-points. The sums over the Fermi surface are at 300 K, without spin–orbit coupling. The plasma frequency is Drude's, unscreened. All electrons are taken to have one mean free path λ, which isn't calculated. Correlations that make electrons heavier are left out."], "values": {"plasma_frequency_eV": 3.61, "rms_fermi_velocity_1e5_m_per_s": 4.86, "resistivity_times_mean_free_path_1e-16_ohm_m2": 19.5, "lowest_plasma_frequency_eV": 2.2, "highest_plasma_frequency_eV": 4.14, "resistivity_times_mean_free_path_along_best_axis_1e-16_ohm_m2": 14.8, "resistivity_times_mean_free_path_along_worst_axis_1e-16_ohm_m2": 54.4}, "structure": {"cell": {"a": 4.52, "c": 10.843}, "sites": [["Sr", "2g", 0, 0.5, 0.2437], ["Rh", "1a", 0, 0, 0], ["Rh", "2g", 0, 0.5, 0.6295], ["Ir", "1b", 0.5, 0.5, 0], ["Sn", "1c", 0.5, 0.5, 0.5], ["Sn", "1d", 0, 0, 0.5], ["Sn", "2g", 0, 0.5, 0.8737]], "relaxed_in": "r²SCAN", "starting_structure": "a calculated one from the Alexandria database"}, "ground_state": {"method": "r²SCAN", "program": "dft", "energy_above_hull_meV_per_atom": 12, "magnetic_order": "none"}, "notes_on_the_results": {"notes": ["The plasma frequency is 4.14 eV in the ab plane and 2.20 along c, with a root mean square of 3.61. On their own k-mesh, these sums have 0.47 states per eV and atom at the Fermi level.", "The resistivity times λ is 14.8 × 10⁻¹⁶ Ω m² in the ab plane and 54.4 along c, with a harmonic mean of 19.5."]}, "run_times": {"this_property": ["r²SCAN single point with band energies (10 atoms, 196 k-points, bands at 42 k-points): 31 s on 4 vCPUs (AMD EPYC).", "r²SCAN single point with band energies, 4 runs (10 atoms, 196 k-points): from 19 s (bands at 105 k-points) to 42 s (bands at 320 k-points) on 16 vCPUs (AMD EPYC), summing to 2.0 min.", "BoltzTraP2, band interpolation and Boltzmann transport, 3 runs (10 atoms, 10 bands): from 4 s (42 irreducible k-points) to 5 s (234 irreducible k-points) on 4 vCPUs (AMD EPYC), summing to 13 s.", "Together these used 34 vCPU-minutes."]}}